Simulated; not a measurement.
{"formula": "SrBi2O4", "space_group": "I4_1", "property": "electric field gradients and quadrupole couplings", "method": {"name": "r²SCAN", "program": "dft", "known_error": "In our tests on 74 crystals, 83 quadrupole couplings of various elements lay typically 10% from the measured ones, and within 25% four times in five, though small ones can be far off."}, "notes": ["The gradients are for atoms at rest. Vzz is the tensor's principal value of largest size. A coupling is the size of eQVzz/h, for the isotope's tabulated quadrupole moment Q (Stone, IAEA, INDC(NDS)-0833, 2021, and for Bi arXiv:2503.19488). A site's number counts its element's sites in the structure's order. The gradients are calculated with harder PAW data than usual, which can change the gradients at elements other than Bi by about a tenth.", "Spin–orbit coupling is left out, which can move the gradients at and beside Bi. In our tests it moved some heavy elements' by next to nothing, and Bi's in Bi₂Se₃ by over half.", "The remaining notes are on the crystal's structure and ground state.", "With spin–orbit coupling a gap in r²SCAN is usually too narrow, so it needn't be nearer the real one than the gap without."], "caution": "The crystal's structure or ground state is in some doubt; see the notes after the results.", "values": {"sites": {"Sr": {"Vzz_1e21_V_per_m2": 11.9, "asymmetry": 0.16, "isotope": "87Sr", "quadrupole_coupling_size_MHz": 87.9, "highest_NQR_line_MHz": 14.6}, "Bi": {"Vzz_1e21_V_per_m2": -57.6, "asymmetry": 0.16, "Vzz_axis": "at 22° to its shortest bond (to O)", "isotope": "209Bi", "quadrupole_coupling_size_MHz": 588, "highest_NQR_line_MHz": 97.7}, "O1": {"Vzz_1e21_V_per_m2": 6.41, "asymmetry": 0.31, "isotope": "17O", "quadrupole_coupling_size_MHz": 3.97, "highest_NQR_line_MHz": 1.17}, "O2": {"Vzz_1e21_V_per_m2": -4.61, "asymmetry": 0.17, "isotope": "17O", "quadrupole_coupling_size_MHz": 2.86, "highest_NQR_line_MHz": 0.852}}}, "structure": {"cell": {"a": 6.901, "c": 11.013}, "sites": [["Sr", "4a", 0, 0, 0], ["Bi", "8b", 0.0454, 0.2527, 0.621], ["O", "8b", -0.0065, 0.295, 0.862], ["O", "8b", 0.142, 0.3278, 0.4376]], "relaxed_in": "r²SCAN", "starting_structure": "a calculated one from the Alexandria database"}, "ground_state": {"method": "r²SCAN", "program": "dft", "energy_above_hull_meV_per_atom": 113, "magnetic_order": "none"}, "notes_on_the_results": {"notes": ["By Löwdin's projections, Bi's p orbital along the axis of Vzz holds 0.72 electrons, and the two across it 0.56 each on average. These counts move charge from anions to cations, so they compare only between sites with like neighbours, and to about 0.03 electron. In our tests an imbalance of under 0.2 electron followed the gradient poorly.", "The remaining notes are on the crystal's structure and ground state.", "The crystal's relaxation moved far from the starting structure.", "The crystal lies 113 meV per atom above another structure of this formula, one from the Materials Project in space group C2/m.", "Without spin–orbit coupling, a wide gap in r²SCAN of an oxide of Bi is typically within about 10% of the measured edge of absorption."]}, "run_times": {"this_property": ["r²SCAN single point with electric field gradients (14 atoms, 144 k-points, 800 eV cutoff): 51 s on 4 vCPUs (AMD EPYC).", "r²SCAN single point (14 atoms, 144 k-points): 28 s on 4 vCPUs (AMD EPYC).", "Together these used 5.3 vCPU-minutes."]}}